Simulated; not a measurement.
{"material": "amorphous SiO₂/largely crystalline HfO₂ with an oxide layer of 75% Tl and 25% La", "family": "dipole layers between amorphous silica and largely crystalline hafnia", "design": {"dopant": "Tl", "codopant": "La", "share": 25}, "added_cations_1e14_per_cm2": {"La": 1.81, "Tl": 5.44}, "method": "Learned potentials made this structure. NEP89 quenched the two films, and PET-MAD relaxed them, and then, with every mass set to 25 u, melted the middle of the stack at 5000 K, held it at 3200 K for 4.5 ps, cooled it to 1400 K in 9 ps and then to 100 K, and relaxed it. r²SCAN at 500 eV (PAW, Γ point, dipole correction) then relaxed it for up to 12 steps, towards 0.12 eV/Å. Atoms tagged 0 stayed where the potentials put them, and those tagged 2 moved as one body. The undoped stacks' and crystalline oxides' values were calculated beforehand in the DFT code, with the same PAW files. A threshold shift is the vacuum step of a blank, which is the same stack with a layer of HfO₂, less this stack's.", "check_against_measurements": "This method missed its check: for six elements, differences between mean shifts were 0.32 V off, where 0.25 was allowed and predicting no change gives 0.44. That supports a large change's direction, and not its size. The other quantities are unchecked. No measured shift was compared for Tl.", "limits": "There is no silicon channel, gate metal or fixed charge, and the layer was put at the interface by hand. The potentials have no explicit long-range electrostatics. PET-MAD's energies favour large dipoles more than r²SCAN's do, so it probably exaggerates differences between layers. The slab's free faces can set its gap. The melt's height is fixed by an assumed volume for each oxide, which the added thickness mostly repeats.", "note": "This is one small glass. Its step scatters from glass to glass by 0.6 to 1.2 V, depending on the layer, so only the mean of many is a prediction. A state's shares are as the DFT code divides it among the atoms, and another division would give other shares.", "zero_of_the_shifts": "The blank only adds HfO₂ to HfO₂, which should shift nothing, yet its vacuum step lies 0.26 ± 0.05 V from that of the stack with no layer, for an unknown cause. So the zero of these shifts is unsure by about that much, and those from the blank were mostly more negative than the measured ones.", "threshold_shift_of_all_cells_V": {"mean": -1.09, "standard_error": 0.087, "cells": 125, "mean_from_the_stack_with_no_layer": -0.82}, "r2SCAN": {"vacuum_step_hafnia_less_silica_eV": -0.761, "slab_gap_eV": 3.14, "highest_filled_state_shares": {"O": 0.64, "Si": 0.01, "Hf": 0.02, "La": 0.01, "Tl": 0.32}, "lowest_empty_state_shares": {"O": 0.34, "Si": 0.01, "Hf": 0.09, "La": 0.01, "Tl": 0.54}, "threshold_shift_V": -1.08, "largest_force_left_eV_per_angstrom": 0.091, "dopants": {"La": {"effective_coordination_number": 5.48, "oxygen_bond_angstrom": 2.438, "share_of_its_oxygens_on_Si": 0.6, "share_of_its_oxygens_on_Hf": 0.4}, "Tl": {"effective_coordination_number": 3.47, "oxygen_bond_angstrom": 2.615, "share_of_its_oxygens_on_Si": 0.28, "share_of_its_oxygens_on_Hf": 0.72}}, "Si_O_Si_bridges": 45, "oxygens_on_one_Si": 6, "O_O_bonds": 0}, "structure_from_the_learned_potentials": {"cell_angstrom": [10.5, 10.5, 30.0], "elements": "O Si O Si O O Si Si O Si O Si O O O O Si O O O O Si Si O O O Si O O O O O Si O O O O Si O O O O Si O O Si Si Si O O O Si O O Si O O O O O O Si Si O O O O O Si Si Si Si O Hf O O Hf O O O Hf Hf O O O Hf O Hf O Hf O O Hf O O O O Hf O O O O O Hf Hf O O Hf Hf O O Hf Hf O Hf O O Hf O O O O O O O O Hf O Hf O Hf O O O O O O Hf O O O Hf Hf Hf La O Tl O O O Tl Tl Tl Tl O O Tl La", "tags": "00111000011111000101011110011001010101110110101111110011011000000000001111222222211212111121222212111111212122222222212111122221112212121111211111111111111111", "positions_angstrom": [[10.264, 2.8, 5.727], [2.263, 7.018, 7.271], [0.987, 5.89, 11.062], [7.6, 0.183, 12.47], [3.433, 3.73, 13.958], [3.798, 2.827, 8.516], [10.419, 5.594, 7.767], [8.931, 3.667, 6.236], [3.517, 6.931, 6.268], [4.96, 5.375, 11.176], [4.415, 1.035, 10.411], [4.665, 2.578, 9.859], [9.381, 4.386, 12.156], [3.556, 6.312, 11.12], [2.628, 7.058, 8.852], [5.298, 7.05, 8.092], [6.586, 6.3, 8.684], [8.871, 8.208, 15.003], [7.691, 7.498, 8.749], [8.864, 6.437, 10.721], [1.378, 5.684, 7.088], [9.701, 8.519, 13.668], [4.894, 10.45, 13.975], [9.234, 2.502, 10.266], [0.87, 0.185, 11.316], [4.754, 1.205, 6.575], [3.985, 2.627, 6.912], [6.899, 10.411, 11.001], [4.535, 1.364, 13.186], [5.816, 10.239, 8.545], [1.142, 0.468, 6.357], [5.385, 5.584, 12.696], [9.658, 3.0, 8.797], [2.035, 1.163, 13.842], [2.437, 2.69, 6.363], [6.515, 10.376, 13.652], [10.167, 6.987, 8.543], [9.963, 5.89, 11.766], [6.261, 2.203, 9.54], [8.827, 9.648, 12.747], [7.506, 3.908, 5.449], [2.398, 2.353, 11.83], [5.942, 0.611, 9.904], [3.308, 9.922, 7.667], [10.406, 2.128, 12.715], [5.055, 7.336, 6.505], [0.718, 9.482, 10.268], [9.07, 7.542, 9.579], [6.125, 5.797, 10.146], [7.962, 1.82, 12.442], [9.678, 8.913, 10.178], [3.219, 2.314, 13.277], [1.452, 8.335, 6.763], [1.031, 9.946, 8.764], [2.178, 6.85, 10.407], [4.531, 3.844, 10.837], [5.306, 8.948, 6.281], [1.727, 8.341, 10.85], [9.966, 6.992, 12.953], [5.923, 6.235, 5.639], [10.247, 4.506, 8.949], [1.723, 9.815, 7.342], [6.281, 4.722, 6.21], [6.855, 5.044, 7.7], [4.933, 3.802, 6.282], [8.547, 2.899, 7.618], [9.44, 5.187, 6.545], [0.447, 2.175, 8.212], [0.943, 2.064, 6.642], [4.836, 10.209, 7.24], [1.242, 1.325, 12.372], [9.195, 2.767, 11.875], [2.337, 6.974, 15.774], [0.521, 9.505, 18.971], [0.591, 6.38, 24.487], [0.586, 8.821, 24.549], [9.34, 2.433, 24.126], [2.336, 6.429, 22.529], [4.086, 6.378, 24.486], [2.337, 1.181, 22.545], [2.336, 7.675, 24.118], [4.071, 3.838, 19.243], [4.108, 5.205, 20.865], [9.337, 9.154, 22.736], [4.81, 6.026, 15.588], [5.839, 2.433, 24.126], [4.009, 0.033, 20.91], [5.853, 1.387, 20.37], [9.58, 8.063, 19.333], [2.518, 6.525, 20.445], [5.834, 6.433, 22.528], [9.596, 5.271, 18.842], [0.59, 5.016, 23.01], [2.337, 3.899, 22.729], [7.588, 8.821, 24.551], [0.588, 3.578, 24.545], [9.135, 0.039, 18.866], [9.337, 7.677, 24.119], [7.55, 2.463, 20.222], [6.636, 7.601, 18.634], [5.348, 2.458, 18.604], [2.458, 5.438, 18.662], [3.946, 8.438, 17.411], [9.179, 6.41, 20.429], [4.088, 10.268, 23.027], [0.578, 0.092, 20.796], [9.34, 6.429, 22.532], [0.602, 3.964, 19.247], [7.589, 10.269, 23.029], [5.839, 3.904, 22.732], [7.589, 1.136, 24.504], [2.338, 2.431, 24.127], [0.588, 10.268, 23.027], [9.341, 3.899, 22.727], [7.591, 5.015, 23.008], [0.591, 1.134, 24.503], [4.086, 8.82, 24.547], [9.284, 1.507, 20.334], [4.089, 1.134, 24.502], [4.537, 0.256, 15.535], [5.118, 5.454, 18.505], [1.94, 8.156, 19.513], [0.561, 2.693, 20.804], [5.839, 9.158, 22.739], [7.591, 3.578, 24.541], [5.838, 1.185, 22.545], [5.837, 7.676, 24.118], [4.108, 9.047, 13.689], [7.682, 9.11, 19.47], [2.399, 0.144, 18.864], [4.087, 5.015, 23.01], [2.337, 9.154, 22.736], [7.526, 5.245, 20.782], [9.338, 1.18, 22.546], [0.586, 9.564, 17.028], [7.586, 6.381, 24.482], [4.278, 7.714, 20.371], [2.319, 1.447, 20.465], [0.665, 5.514, 20.833], [4.102, 2.538, 20.801], [4.087, 3.576, 24.543], [3.747, 6.515, 17.15], [3.938, 9.338, 19.216], [5.968, 6.514, 20.232], [3.49, 6.489, 13.781], [0.675, 9.089, 13.952], [9.723, 1.064, 16.376], [5.839, 10.231, 19.027], [7.565, 7.771, 20.931], [2.328, 2.875, 18.887], [7.654, 3.97, 17.979], [6.622, 8.198, 15.843], [10.231, 6.725, 16.389], [6.344, 1.091, 16.768], [9.88, 2.561, 18.577], [7.579, 0.04, 20.944], [5.904, 3.937, 14.502], [2.318, 9.529, 15.498]]}, "structure_after_r2SCAN": {"cell_angstrom": [10.5, 10.5, 30.0], "elements": "O Si O Si O O Si Si O Si O Si O O O O Si O O O O Si Si O O O Si O O O O O Si O O O O Si O O O O Si O O Si Si Si O O O Si O O Si O O O O O O Si Si O O O O O Si Si Si Si O Hf O O Hf O O O Hf Hf O O O Hf O Hf O Hf O O Hf O O O O Hf O O O O O Hf Hf O O Hf Hf O O Hf Hf O Hf O O Hf O O O O O O O O Hf O Hf O Hf O O O O O O Hf O O O Hf Hf Hf La O Tl O O O Tl Tl Tl Tl O O Tl La", "tags": "00111000011111000101011110011001010101110110101111110011011000000000001111222222211212111121222212111111212122222222212111122221112212121111211111111111111111", "positions_angstrom": [[10.264, 2.8, 5.727], [2.263, 7.018, 7.271], [0.981, 5.925, 11.066], [7.642, 0.244, 12.448], [3.466, 3.788, 13.919], [3.798, 2.827, 8.516], [10.419, 5.594, 7.767], [8.931, 3.667, 6.236], [3.517, 6.931, 6.268], [4.966, 5.39, 11.179], [4.444, 1.048, 10.399], [4.68, 2.592, 9.852], [9.398, 4.428, 12.168], [3.561, 6.323, 11.112], [2.628, 7.058, 8.852], [5.298, 7.05, 8.092], [6.586, 6.3, 8.684], [8.911, 8.346, 14.988], [7.691, 7.498, 8.749], [8.862, 6.454, 10.722], [1.378, 5.684, 7.088], [9.74, 8.602, 13.643], [4.938, 10.574, 13.928], [9.236, 2.523, 10.27], [0.904, 0.229, 11.279], [4.754, 1.205, 6.575], [3.985, 2.627, 6.912], [6.952, 10.471, 10.973], [4.596, 1.457, 13.087], [5.816, 10.239, 8.545], [1.142, 0.468, 6.357], [5.412, 5.633, 12.686], [9.658, 3.0, 8.797], [2.097, 1.233, 13.768], [2.437, 2.69, 6.363], [6.553, 10.443, 13.621], [10.167, 6.987, 8.543], [9.962, 5.936, 11.779], [6.27, 2.225, 9.498], [8.872, 9.72, 12.712], [7.506, 3.908, 5.449], [2.433, 2.422, 11.757], [5.967, 0.638, 9.884], [3.308, 9.922, 7.667], [10.456, 2.179, 12.675], [5.055, 7.336, 6.505], [0.731, 9.496, 10.27], [9.073, 7.552, 9.576], [6.128, 5.804, 10.142], [7.994, 1.878, 12.454], [9.694, 8.916, 10.18], [3.27, 2.393, 13.201], [1.452, 8.335, 6.763], [1.031, 9.946, 8.764], [2.181, 6.863, 10.407], [4.558, 3.854, 10.838], [5.306, 8.948, 6.281], [1.751, 8.362, 10.846], [9.952, 7.054, 12.949], [5.923, 6.235, 5.639], [10.247, 4.506, 8.949], [1.723, 9.815, 7.342], [6.281, 4.722, 6.21], [6.855, 5.044, 7.7], [4.933, 3.802, 6.282], [8.547, 2.899, 7.618], [9.44, 5.187, 6.545], [0.447, 2.175, 8.212], [0.943, 2.064, 6.642], [4.836, 10.209, 7.24], [1.29, 1.386, 12.309], [9.22, 2.814, 11.875], [2.423, 7.233, 15.73], [0.538, 9.881, 18.948], [0.608, 6.778, 24.464], [0.602, 9.22, 24.526], [9.357, 2.832, 24.103], [2.353, 6.827, 22.505], [4.103, 6.777, 24.462], [2.354, 1.58, 22.521], [2.353, 8.073, 24.094], [4.1, 4.192, 19.238], [4.126, 5.586, 20.846], [9.354, 9.552, 22.712], [4.857, 6.2, 15.598], [5.856, 2.832, 24.103], [4.01, 0.412, 20.882], [5.874, 1.757, 20.342], [9.608, 8.439, 19.332], [2.541, 6.906, 20.429], [5.851, 6.831, 22.505], [9.591, 5.625, 18.836], [0.607, 5.415, 22.987], [2.354, 4.298, 22.706], [7.605, 9.22, 24.528], [0.605, 3.977, 24.522], [9.157, 0.413, 18.827], [9.354, 8.076, 24.096], [7.566, 2.846, 20.19], [6.666, 7.975, 18.609], [5.358, 2.803, 18.576], [2.515, 5.822, 18.631], [3.94, 8.741, 17.413], [9.196, 6.782, 20.408], [4.104, 10.666, 23.004], [0.592, 0.483, 20.766], [9.357, 6.828, 22.509], [0.62, 4.331, 19.226], [7.606, 10.668, 23.006], [5.856, 4.302, 22.708], [7.606, 1.535, 24.48], [2.355, 2.83, 24.104], [0.604, 10.667, 23.004], [9.358, 4.298, 22.704], [7.608, 5.414, 22.985], [0.608, 1.533, 24.48], [4.103, 9.218, 24.524], [9.299, 1.889, 20.305], [4.106, 1.532, 24.479], [4.558, 0.437, 15.464], [5.179, 5.803, 18.511], [1.944, 8.546, 19.542], [0.567, 3.087, 20.79], [5.856, 9.556, 22.716], [7.608, 3.977, 24.518], [5.855, 1.584, 22.521], [5.854, 8.074, 24.094], [4.145, 9.171, 13.66], [7.71, 9.481, 19.456], [2.412, 0.52, 18.833], [4.104, 5.414, 22.987], [2.354, 9.553, 22.713], [7.541, 5.63, 20.766], [9.356, 1.579, 22.523], [0.602, 9.878, 16.999], [7.603, 6.78, 24.458], [4.295, 8.087, 20.349], [2.335, 1.819, 20.441], [0.687, 5.893, 20.805], [4.128, 2.918, 20.794], [4.104, 3.975, 24.52], [3.809, 6.811, 17.144], [3.942, 9.703, 19.201], [5.989, 6.892, 20.215], [3.585, 6.706, 13.765], [0.728, 9.148, 13.884], [9.738, 1.418, 16.364], [5.839, 10.589, 19.019], [7.576, 8.158, 20.913], [2.352, 3.251, 18.881], [7.657, 4.306, 17.929], [6.685, 8.368, 15.838], [10.334, 7.061, 16.483], [6.343, 1.347, 16.734], [9.915, 2.919, 18.548], [7.603, 0.427, 20.914], [5.892, 4.056, 14.525], [2.33, 9.739, 15.471]]}, "run_times": ["melt and quench of 2 cells with the learned potential PET-MAD, 64 runs (158 atoms): 2,806 to 4,915 s each on 4 vCPUs (AMD EPYC, Intel Xeon).", "r²SCAN relaxation, 125 runs (158 atoms): 82 to 870 s each on 16 vCPUs (AMD EPYC, Intel Xeon).", "HSE06 single point, 4 runs (158 atoms): 416 to 994 s each on 16 vCPUs (AMD EPYC, Intel Xeon)."]}